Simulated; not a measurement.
{"film": "amorphous Ga–Zn oxide (Ga:Zn = 2:1)", "defect": "one H in an oxygen vacancy", "series": "Single H atoms in oxygen vacancies in amorphous Ga–Zn oxide (Ga:Zn = 2:1), from site to site", "method": "Plane-wave PAW DFT in our DFT code, at the one k-point (¼, ¼, ¼) and at the film's own fixed lattice. r²SCAN found the structures, with the middle of a smooth cutoff at 330 eV in the searches and then at 540 eV. HSE06, DD-PBE0 and HISS are single points at those structures, at 510 eV. DD-PBE0 has 1/ε∞ = 0.313 of exact exchange, by the film's calculated ε∞, and HISS is a double range-separated hybrid. An even number of electrons was relaxed without spin, and then tested for a lower magnetic state in r²SCAN, but in the hybrids only at saddles with a narrow gap. \"HSE06, relaxed\" is no single point, but has each structure converged again in HSE06. At each charge DFT relaxed starting structures about the site, and for a full shell that stayed there a learned potential proposed more. The lowest form at the site was taken, which needn't be the lowest in the cell. Where hops were searched, it then settled, step by step, into any lower minimum that it reaches with its electrons kept, either over less than 0.2 eV or, if that minimum is no hop away, by a way no higher than its lowest hop. Values are for the settled form unless they say otherwise. Only forms with the H on metal were searched, and a hydroxyl beside trapped electrons may lie lower. Further electrons count as the defect's if a metal within 4.2 Å of the H has a good share of them, so their trap may be a new bond beside it. Some starts at −1 moved metals or an O by 1 to 3 Å to make room for one, and how fast such a form arises is unknown. The learned potential followed up only the first round of those starts, and only where that gave a new or lower form. A formation energy has the Fermi level at the conduction edge, counts O from ½O₂ and H from ½H₂ at rest, and has Kumagai and Oba's correction for a charge's images. A level (q/q′) is the Fermi level at which those charges tie. Levels are counted from the same method's conduction edge in the perfect cell, with its atoms at rest, so a negative one is in the gap and a positive one in the band. That edge is at Γ, from a 2×2×2 mesh. Electrons that spread over more than a quarter of the atoms are the band's, and give no value. Atoms' shares and charges, lengths and harmonic wavenumbers are r²SCAN's. A free energy adds the ideal gas and three modes for each atom that comes or goes, and no other change in the film's vibrations or edges. To see whether the glass itself had relaxed, each full shell's form was undone, with any missing O put back in the best of up to 25 holes. A form one hop away wasn't, and may include such a gain. It's the end of one of the lowest few hops, and others may end lower. In, Ga and Zn count as bonded to O within 2.65, 2.35 and 2.5 Å, and to H within 2.45, 2.2 and 2.25. A bond to O is broken or made if it passes that by 0.15 Å on both sides. Coordinates are in Å from the O, the vacant site, the H or the middle of two H.", "film's_making": "The film is modelled by 8 cubic, periodic and stoichiometric cells of 168 atoms, with no surface and no hydrogen of their own. A learned potential cooled each from a melt, at 10 K/ps from 1,900 to 700 K, at no pressure. r²SCAN relaxed the cells to zero pressure, though a cube keeps a shear stress of about 1 GPa, and aged them: it put a vacancy (neutral, and +2) or a proton at each O, or a hydride beside each metal atom, relaxed, undid that and relaxed again, and kept any form that was over 0.04 eV lower with no O–O or metal–metal bond. A wider search can still find lower ones. A sputtered or ALD film isn't made so, and its structure may differ.", "known_errors": "At 34 sites r²SCAN's search was repeated with twice the effort and another seed. Of their 60 forms, 49 kept their energy within 0.05 eV. Seven came out lower, by up to 0.4 eV (about 30% of r²SCAN's gap), and four higher, by up to 0.75. Forms in five compositions were relaxed again in cells eight times as large, in r²SCAN at the lower cutoff and with no new search. Some bare vacancies then gave their electrons to the band, and fell by 0.4 to 1.5 eV (30% of r²SCAN's gap or more), so the small cell can hold forms that a film wouldn't. They were all three neutral ones whose filled level lay within 0.3 eV of the conduction edge, three of 13 from there to 0.7, and seven of nine at +1 within 0.6, but none of 13 deeper forms. With electrons kept at the defect, 39 levels moved by 0.05 eV (root mean square; 4% of that gap), and 81 formation energies by 0.06, but 20 others, in which more than five atoms move over 0.5 Å, by 0.18 (15%). At the same structures, 16 r²SCAN levels differed in VASP by 0.04 eV, and 40 formation energies by 0.07 (root mean squares; 3 and 5% of the gap). From each method's conduction edge, 29 levels lay on average 0.57 eV higher in r²SCAN than in the RPA with G₀W₀'s edge, and 0.40 higher in HSE06 (19 and 14% of G₀W₀'s gap). DD-PBE0's and HISS's differed from the RPA's by 2 and 5% of it (root mean squares), though their gaps are 17% wider. Those tests were made before starts that rearrange the film were added at −1. With about twice the starts, that form's energy then stayed within 0.05 eV at 11 of 16 sites, fell at two, by up to 0.7 eV (about half of r²SCAN's gap), and rose at three, by up to 0.5. In cells eight times as large, 20 forms with two electrons trapped beside one H were relaxed again too. Five of the nine whose filled level lay over r²SCAN's conduction edge or within 0.3 eV of it gave them to the band, but none of 11 deeper ones. With their electrons kept, their levels moved by 0.05 eV (root mean square; 3% of r²SCAN's gap). ", "lab_check": "We found no measured thermodynamic level or formation energy of this defect in an amorphous film, so those and their trends with composition are unchecked. In crystalline ZnO, r²SCAN makes H on an O site a shallow donor, as is observed. Five of hydrogen's harmonic wavenumbers in crystalline ZnO and In₂O₃ were 5.3% from measured ones in r²SCAN (root mean square, with the stretches' anharmonicity taken out), which just misses our bar of 5%. This defect's two were 8% low and 5% high. HSE06's gap of amorphous InGaZnO₄ is 21% under measured ones, and DD-PBE0's and HISS's are 8 to 9% over.", "cell": {"atoms": "Ga48 Zn24 O96", "side_Å": 12.69, "film's_density_g/cm³": 5.08}, "site": "cell 3, site 101 (Ga3), an O that was chosen at random, apart from its cell's others", "that_O_in_the_perfect_film": {"its_metals_(and_how_many_O_each_has)": "Ga at 1.85 Å (4 O), Ga at 1.87 Å (4 O), Ga at 1.97 Å (5 O)", "Bader_charge_e": -1.32, "electron's_potential_energy_over_the_mean_at_O_eV": -0.68, "atoms_within_3.5_Å_xyz": "O 0.00 0.00 0.00; Ga 0.78 -1.64 0.35; Ga -0.87 -0.03 -1.66; Ga 1.36 1.39 0.33; O 1.88 1.17 -1.60; O 0.48 1.78 2.12; O 0.37 -0.90 -2.68; O 2.31 -1.61 -0.70; O 1.16 -1.64 2.11; Zn 0.26 -0.07 2.99; O -1.33 1.72 -2.08; O -1.89 2.30 0.83; O -0.22 -3.10 0.07; Ga 2.15 -0.55 -2.21; O 0.79 3.10 -0.21; O -2.55 -0.87 -1.82; O 2.96 0.91 1.14; Zn -2.53 0.87 2.04; O -1.54 -0.49 2.98"}, "cell's_gap_eV": {"r²SCAN": 1.63, "HSE06": 2.83, "DD-PBE0": 4.18, "HISS": 3.8, "HSE06, relaxed": 2.89}, "calculated_static_permittivity_in_the_correction": 10.4, "charges": [{"charge": "+1", "starting_structures": "29", "hydrogen_is": "H on metal", "hydrogen": [{"nearest_O_Å": 2.583, "its_metals": "Ga at 1.61 Å (3 O), Ga at 1.95 Å (4 O)", "Bader_charge_e": -0.45}], "from_the_chosen_site_Å": 0.25, "film's_change": {"furthest_move": "Zn by 1.21 Å", "move_over_0.5_Å": "1 Zn and 1 Ga", "bonds_broken": "2 Zn–O", "bonds_made": "1 Ga–O and 1 Zn–O"}, "atoms_within_3.5_Å_xyz": "H 0.00 0.00 0.00; Ga 0.49 -1.52 0.21; Ga 1.28 1.44 0.29; O 1.65 1.14 -1.62; O 0.27 1.71 1.98; O 0.91 -1.65 1.97; O 2.02 -1.63 -0.83; Zn 0.03 -0.11 2.93; O 0.08 -0.85 -2.85; Ga 1.84 -0.55 -2.33; O -0.52 -2.99 -0.05; O -2.09 2.20 0.66; O 0.59 3.09 -0.29; O 2.82 0.88 1.11; Ga -1.50 0.05 -2.80; O -1.55 1.78 -2.26; O -1.77 -0.51 2.83; Zn -2.80 0.81 1.87", "H's_wavenumbers_cm⁻¹": [1710, 822, 779], "formation_energy_eV": {"r²SCAN": 4.41, "HSE06": 4.6, "DD-PBE0": 5.23, "HISS": 5.3, "HSE06, relaxed": 4.61}, "of_which_the_images'_correction_in_r²SCAN_eV": 0.11, "to_add_for_a_free_energy_eV": {"for its O, against 0.2 bar of O₂": {"100 °C": -0.41}, "for its H, against 0.05 bar of H₂": {"100 °C": 0.32}, "note": "Those two gases can't be in equilibrium together. In H₂, water sets a far lower potential for O, which wasn't calculated."}}, {"charge": "0", "starting_structures": "12, of which 4 gave electrons to the conduction band", "hydrogen_is": "H on metal", "hydrogen": [{"nearest_O_Å": 2.505, "its_metals": "Ga at 1.71 Å (3 O), Ga at 1.72 Å (4 O)", "Bader_charge_e": -0.45}], "trapped_electrons": {"of_the_highest_filled_level": "Ga with 3 O has 28% (and gains 0.50 e), Ga with 3 O has 7% (and gains 0.26 e)", "closest_of_those_metals": "Ga–Ga at 2.82 Å, against 3.06 in the perfect film"}, "from_the_chosen_site_Å": 0.54, "film's_change": {"furthest_move": "Ga by 0.25 Å"}, "trapped_electrons'_Kohn–Sham_level_eV": {"r²SCAN": -0.74, "HSE06": -1.39, "DD-PBE0": -2.57, "HISS": -2.04, "HSE06, relaxed": -1.31}, "formation_energy_eV": {"r²SCAN": 5.2, "HSE06": 5.18, "DD-PBE0": 5.31, "HISS": 5.6, "HSE06, relaxed": 5.18}}, {"charge": "−1", "starting_structures": "68, of which 13 gave electrons to the conduction band, 2 went to another place or bonding and 2 trapped their charge elsewhere in the film", "hydrogen_is": "H on metal", "hydrogen": [{"nearest_O_Å": 2.437, "its_metals": "Ga at 1.55 Å (4 O), Ga at 1.94 Å (3 O)", "Bader_charge_e": -0.46}], "trapped_electrons": {"of_the_highest_filled_level": "Ga with 3 O has 19% (and gains 0.66 e), Ga with 3 O has 14% (and gains 0.56 e)", "closest_of_those_metals": "Ga–Ga at 2.45 Å, against 3.06 in the perfect film"}, "from_the_chosen_site_Å": 0.75, "film's_change": {"furthest_move": "Ga by 0.44 Å", "bonds_made": "1 Ga–O"}, "atoms_within_3.5_Å_xyz": "H 0.00 0.00 0.00; Ga 1.03 1.15 -0.01; Ga -0.10 -1.92 -0.29; O -0.05 1.62 1.82; O 0.38 -1.92 1.50; Zn -0.26 -0.29 2.44; Ga -1.46 -0.73 -1.94; O 1.41 0.89 -2.00; O 1.64 -1.89 -1.15; O 2.63 0.75 0.81; O 0.38 2.85 -0.56; O -2.35 1.94 0.40; Ga 1.56 -0.83 -2.67; O -1.78 1.17 -2.39; Ga -0.91 3.09 0.78; O -2.08 -0.74 2.51; O -0.17 -1.08 -3.26", "H's_wavenumbers_cm⁻¹": [2012, 856, 669], "trapped_electrons'_Kohn–Sham_level_eV": {"r²SCAN": -1.02, "HSE06": -1.78, "DD-PBE0": -2.97, "HISS": -2.45, "HSE06, relaxed": -1.81}, "formation_energy_eV": {"r²SCAN": 4.64, "HSE06": 4.27, "DD-PBE0": 3.82, "HISS": 4.22, "HSE06, relaxed": 4.24}, "of_which_the_images'_correction_in_r²SCAN_eV": 0.13, "to_add_for_a_free_energy_eV": {"for its O, against 0.2 bar of O₂": {"100 °C": -0.41}, "for its H, against 0.05 bar of H₂": {"100 °C": 0.33}, "note": "Those two gases can't be in equilibrium together. In H₂, water sets a far lower potential for O, which wasn't calculated."}}], "level_(+1/−1)_from_the_conduction_edge_eV": {"r²SCAN": 0.12, "HSE06": -0.16, "DD-PBE0": -0.71, "HISS": -0.54, "HSE06, relaxed": -0.19}, "stable_charge_at_the_conduction_edge,_before_any_hop": {"r²SCAN": "+1", "HSE06": "−1", "DD-PBE0": "−1", "HISS": "−1", "HSE06, relaxed": "−1"}, "those_methods_agree_on_it": false, "formation_energy_of_this_site's_vacancy_with_no_H,_before_any_settling_elsewhere,_by_charge_eV": {"+2": {"r²SCAN": 5.76, "HSE06": 6.11, "DD-PBE0": 7.31, "HISS": 7.23, "HSE06, relaxed": 6.15}, "0": {"r²SCAN": 3.98, "HSE06": 3.81, "DD-PBE0": 3.91, "HISS": 4.14, "HSE06, relaxed": 3.81}}, "energy_of_filling_it_from_H₂,_for_each_H,_with_electrons_at_the_conduction_edge_eV": {"from charge 0 to +1": {"r²SCAN": 0.43, "HSE06": 0.78, "DD-PBE0": 1.33, "HISS": 1.17, "HSE06, relaxed": 0.8}, "from charge +2 to +1": {"r²SCAN": -1.35, "HSE06": -1.51, "DD-PBE0": -2.07, "HISS": -1.93, "HSE06, relaxed": -1.53}}, "notes": ["At charge −1, a start whose charge was trapped further off, and so doesn't count as this defect's, lay 0.2 eV lower in the search.", "At charge −1, a start in which the vacancy or its H went to another place or bonding lay 0.8 eV lower in the search."], "note_on_the_runs": "A run of rough relaxations has up to four, with the time of all and the steps of the longest.", "run_times": ["rough r²SCAN relaxations of a search, in our DFT code, 42 runs (168 atoms): 66 to 1,950 s each on 4 vCPUs (AMD EPYC, Intel Xeon).", "relaxations with a learned potential, and not DFT, 2 runs (168 atoms): 6 to 7 s each on one shared H100.", "r²SCAN relaxation and single point, in our DFT code, 4 runs (168 atoms): 201 to 594 s each on 8 vCPUs (AMD EPYC, Intel Xeon).", "single points in HSE06, DD-PBE0, HISS, with the search for lower states, in our DFT code, 4 runs (168 atoms): 39 to 167 s each on one H100.", "HSE06 relaxation and single point, in our DFT code, 4 runs (168 atoms): 20 to 59 s each on one H100.", "r²SCAN force constants by finite differences, in our DFT code, 3 runs (168 atoms): 145 to 325 s each on 8 vCPUs (AMD EPYC, Intel Xeon).", "the molecule O₂ in each method, in our DFT code (2 atoms): 43 s on one H200.", "the molecule H₂ in each method, in our DFT code (2 atoms): 56 s on one H200.", "single points in r²SCAN, HSE06, DD-PBE0, HISS, with the search for lower states, in our DFT code (168 atoms): 125 s on one H100.", "single points in HSE06, with the search for lower states, in our DFT code (168 atoms): 35 s on one H100."]}